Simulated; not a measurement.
{"formula": "YGaS3", "space_group": "Ama2", "property": "point defect", "of": {"defect": "Ga vacancy"}, "method": {"name": "r²SCAN+rVV10 supercell at one k-point, searched from several starting structures in PBEsol, corrected for its size, and set against HSE06's band edges", "program": "VASP 6.6.1, with our DFT code for the band edges and the permittivity, and pydefect 0.10.1 for the correction", "known_error": "This sort of defect wasn't checked systematically, but donors' levels deeper than 0.1 eV were 0.4 eV from measured ones on average, and anion vacancies' 0.6 eV, and localised holes were up to 0.8 eV too deep; formation energies were 0.5 eV off for Schottky and Frenkel pairs, nearly all in halides, and a like calculation of neutral oxygen vacancies was 0.8 eV off."}, "notes": ["Charges from +3 to −3 were calculated, in a supercell of 50 atoms whose images lie 10.0 Å apart. There, at one mean-value k-point, away from Γ, VASP relaxed 47 defect structures with PBEsol, and then, with r²SCAN+rVV10, the best at each charge that the defect held. A relaxation stops, often at its first step in the second functional, once it is predicted to gain under 4 meV more in the first or 8 meV in the second, and that gain is counted. One that runs out of steps may have up to 50 meV left. The size correction (after Kumagai and Oba) uses a static permittivity of 5.8 to 11.4 by axis.", "The remaining notes are on the crystal's structure and ground state.", "The gap in r²SCAN+rVV10 is typically 20 to 30% too narrow, by our tests."], "caution": "Some of these results are doubtful; see the notes after them.", "values": {"host_band_gap_eV": 2.85, "stable_charges": [3, 1, -1, -2, -3], "further_charges_may_be_stable": true, "transition_levels": [{"charges": "+3/+1", "above_valence_band_eV": 0.33, "below_conduction_band_eV": 2.52}, {"charges": "+1/-1", "above_valence_band_eV": 1.46, "below_conduction_band_eV": 1.39}, {"charges": "-1/-2", "above_valence_band_eV": 2.01, "below_conduction_band_eV": 0.83}, {"charges": "-2/-3", "above_valence_band_eV": 2.06, "below_conduction_band_eV": 0.78, "kind": "hole localised at the defect"}], "formation_energy_with_fermi_level_at_valence_band_top_eV": {"+3": -0.05, "+2": 0.37, "+1": 0.61, "0": 2.25, "-1": 3.52, "-2": 5.53, "-3": 7.59}, "formation_energy_with_fermi_level_in_mid_gap_eV": 2.03, "growth_for_these_energies": {"favours_the_defect": "most", "chemical_potentials_from_elements_at_0_K_eV": {"Ga": -2.01}, "in_equilibrium_with": ["the phases into which the crystal would decompose, in its place", "solid Y₃GaS₆ from the Materials Project", "solid YS₂ (structure by analogy)"]}, "opposite_growth": {"chemical_potentials_from_elements_at_0_K_eV": {"Ga": -0.57}, "in_equilibrium_with": ["the phases into which the crystal would decompose, in its place", "solid Ga₂S₃ from the Materials Project", "solid GaS from the Materials Project"], "adds_to_formation_energy_eV": 1.44}, "unpaired_electrons": {"+3": 0, "+1": 0, "-1": 0, "-2": 1, "-3": 0}, "capture_of_a_carrier": {"charge_before": 0, "captures": "electron", "zero_phonon_line_eV": 1.58, "relaxation_energy_eV": 0.78, "mean_phonon_energy_meV": 29, "huang_rhys_factor": 27.1, "classical_barrier_to_nonradiative_capture_eV": 0.2, "emission_peak_if_radiative_eV": 0.8, "emission_width_at_300_K_eV": 0.5}}, "structure": {"cell": {"a": 3.861, "b": 20.722, "c": 6.328}, "sites": [["Y", "4b", 0.25, 0.1698, 0], ["Ga", "4b", 0.25, 0.3834, 0.0646], ["S", "4b", 0.25, 0.0713, 0.7063], ["S", "4b", 0.25, 0.2822, 0.2301], ["S", "4b", 0.25, 0.39, 0.7133]], "relaxed_in": "r²SCAN+rVV10", "starting_structure": "a calculated one from the Alexandria database"}, "ground_state": {"method": "r²SCAN+rVV10", "program": "our DFT code", "energy_above_hull_meV_per_atom": 63, "magnetic_order": "none"}, "notes_on_the_results": {"notes": ["Aligned by the mean electrostatic potential, HSE06's valence-band top lies 0.38 eV below r²SCAN+rVV10's, and its conduction-band bottom 0.24 eV above r²SCAN+rVV10's, whose gap is 2.22 eV with the supercell's settings. Unless it is said below, a deep level stays put while those edges move, so its depth changes by that edge's shift.", "The level (+3/+1) takes more than one electron at once, but there the charge +2 lies 0.09 eV higher, so near that a negative U isn't shown. The level (+1/−1) takes more than one electron at once (negative U), and there the charge 0 lies 0.19 eV higher. At the level (−2/−3) the hole is localised on a single S (one with 1 Ga and 1 Y neighbours). Its energy is taken from the orbital that it empties, in the distorted cell with that orbital filled, since r²SCAN would spread it out, and moves with the valence-band top from r²SCAN to HSE06.", "At a charge of −3, its 4 nearest S (at first 2.23 to 2.34 Å away) move by up to 0.3 Å outwards and 0.1 Å inwards. At a charge of −1, one S atom nearby moves 3.4 Å, into the empty site, and then has 1 S at 2.08 Å. At a charge of +1, one S atom nearby moves 3.4 Å, into the empty site, and then has 2 S at 2.08 to 2.11 Å. At a charge of +3, one S atom nearby moves 3.7 Å, into the empty site, and then has 3 S at 2.04 to 2.09 Å. At a charge of −2 the defect has the localised hole. 68% of its orbital is on one S. The S's bond to Ga, of 2.18 Å, lengthens by 0.09 Å, and its bond to Y, of 2.57 Å, lengthens by 0.21 Å.", "These energies put the crystal 63 meV per atom above its competing phases of other formulas, so it is taken as level with them, which narrows the chemical potentials' range or fixes them.", "At a charge of 0 the defect can capture an electron from the conduction-band bottom, which frees 1.58 eV. The atoms then move, by 3.1 amu^½ Å in mass-weighted distance, and give 0.78 eV to phonons, so the emission peaks at 0.80 eV. Of that relaxation, 0.15 eV is the correction for the cell's size, mostly for the ions' polarisation beyond it. The motion and its forces are only those within the cell. By the forces that set off that motion, the phonons' mean energy is 29 meV, and so the Huang–Rhys factor is 27. That makes the band 0.35 eV wide at half its height in the cold, and 0.50 eV at 300 K. The two states' parabolas cross 0.20 eV up, which is the classical barrier to capture without light. Any error in HSE06's gap passes into these energies. This capture is at the level (0/−1), 1.27 eV above the valence-band top and 1.58 eV below the conduction-band bottom. That isn't among the levels above, since the state at a charge of 0 misses being stable by 0.19 eV where it comes nearest. In that state, with one unpaired electron and 74% of the atoms' spin on two S, one S atom nearby moves 3.3 Å, into the empty site, and then has 1 S at 2.06 Å. Stiff modes rule the phonons' mean energy, so the Huang–Rhys factor is a lower bound. In our tests in GaN, this method's emission peaks were 0.15 to 0.9 eV too low.", "At a charge of +3 and +1 at least one starting structure didn't settle, or rearranged the whole cell, and is left out. At a charge of −1 or above, the vacancy's holes can bond the anions around it in many ways. So further starting structures brought those anions together, or moved one towards the empty site. The most promising new structures, if any, were also relaxed in r²SCAN+rVV10, and count where it finds them clearly lower. A still lower one isn't ruled out.", "With the Fermi level less than 0.02 eV above the valence-band top, or less than 0.31 eV below the conduction-band bottom, its energy is below zero, so it would form until it had pushed the Fermi level back. No growth is in equilibrium with so unstable a crystal. Its own atoms' chemical potentials are on average 0.06 eV higher than those that are used, and one element's may be many times that, which would shift the formation energies, but not the levels.", "The size correction reaches 2.1 eV, so the energy at a charge of −3 is less sure. The level (+3/+1) lies inside r²SCAN's own valence band, and would leave the gap if it moved with that edge to HSE06's. The charge −2 is stable by only 0.03 eV, which is within this method's error, so it may not be stable at all. At a charge of +3 it has in effect become S on Ga's site beside a vacancy of S. No barrier to that change was calculated, so a plain vacancy may persist, with other levels. Only the nearest neighbours are listed, so longer bonds may be left out. HSE06 often makes so wide a gap too narrow, by a few tenths of an eV or, in the widest, by over 2 eV, so levels may lie further from one edge or both than is given, and one just inside the true gap may be missed. The edges' error also passes into the formation energies of charged states, and of those with a shallow or localised carrier."]}, "run_times": {"this_property": ["Our DFT code, r²SCAN single point, 2 runs (10 atoms): 8 s (36 k-points) and 15 s (144 k-points) on 4 vCPUs (AMD EPYC).", "Our DFT code, r²SCAN single point with band energies, 2 runs (10 atoms, 36 k-points): 12 s (bands at 9 k-points) and 25 s (bands at 61 k-points) on 4 vCPUs (AMD EPYC).", "Our DFT code, HSE06 single point with band energies (10 atoms, 36 k-points, bands at 1 k-point): 29 s on 16 vCPUs (AMD EPYC).", "Our DFT code, r²SCAN single point with band energies (10 atoms, 72 k-points, bands at 4 k-points): 17 s on 4 vCPUs (Intel Xeon).", "Our DFT code, r²SCAN DFPT Γ-point phonons, permittivity and Born charges with their ground state (10 atoms, 60 k-points, further k-points of its own for the field's response): 22 s on 16 vCPUs (AMD EPYC).", "pydefect, finite-size charge corrections, 64 runs: 2 to 4 s each on 4 vCPUs, summing to 2.5 min.", "Its runs, timed or not, include those on the perfect crystal, and any on an element, but not those behind its hull of competing phases."]}}